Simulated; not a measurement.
{"formula": "Cs3Au2Br", "space_group": "P4/mmm", "property": "band gap", "method": {"name": "HSE06, without phonons or spin–orbit coupling, but for the values that name the coupling", "program": "dft", "known_error": "In our tests on 150 semiconductors to which it gave 1 to 4 eV, HSE06 missed the measured gap by 0.3 eV on average, and was up to about 1 eV too narrow in ionic ones."}, "notes": ["The change that spin–orbit coupling makes to the gap is from HSE06 made self-consistent with it."], "structure": {"cell": {"a": 4.289, "c": 12.927}, "sites": [["Cs", "1a", 0, 0, 0], ["Cs", "2g", 0, 0, 0.3334], ["Au", "2h", 0.5, 0.5, 0.1635], ["Br", "1d", 0.5, 0.5, 0.5]], "relaxed_in": "r²SCAN", "starting_structure": "a calculated one from the Alexandria database"}, "values": {"band_gap_eV": 2.01, "gap_type": "indirect", "valence_top_at": "M", "conduction_bottom_at": "R", "least_direct_gap_eV": 2.59, "least_direct_gap_at": "M", "band_gap_with_spin_orbit_eV": 1.98, "least_direct_gap_with_spin_orbit_eV": 2.28}, "ground_state": {"method": "r²SCAN", "program": "dft", "energy_above_hull_meV_per_atom": 8, "band_gap_eV": 2.06, "band_gap_with_spin_orbit_eV": 2.01, "magnetic_order": "none"}, "run_times": {"this_property": ["HSE06 single point with band energies, 2 runs (6 atoms): 4 s (16 k-points, bands at 1 k-point) and 10 s (36 k-points, bands at 2 k-points) on 16 vCPUs (AMD EPYC).", "HSE06+SOC single point with band energies (6 atoms, 16 k-points, bands at 1 k-point): 15 s on 16 vCPUs (AMD EPYC).", "Together these used 7.7 vCPU-minutes."]}}